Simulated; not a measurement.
{"molecule": "Rh(OH)3", "what": "The cross section and rate for the ionisation of trihydroxorhodium by electrons, with its polarisability, in the gas", "formula": "H3O3Rh", "ligands": {"OH": "hydroxo"}, "about": "Each species is calculated as one molecule in vacuum, in its lowest form found. Molecules are chosen to fill series, and some have never been made.", "series": ["The ions of M(OH)3, in the gas", "The ions of RhX3, in the gas", "The ions of RhF₃₋ₙ(OH)ₙ, in the gas", "The ions of RhCl₃₋ₙ(OH)ₙ, in the gas", "The ions of Rh(OH)ₙ, in the gas"], "method": {"structure": "The lowest form found of the neutral, a singlet, from starts that the learned potential OrbMol-v2 proposed. It was relaxed in ωB97X-D3(BJ), in PySCF.", "cross_section": "The binary-encounter-Bethe (BEB) model of Kim and Rudd (Phys. Rev. A 50, 3954), a formula with no fitted constant, on the binding and kinetic energies of Hartree–Fock orbitals from PySCF 2.15.1. Those are in def2-TZVP. The level with the largest share (96%) of the orbital that ωB97X-D3(BJ)'s ion lacks is moved to ωB97M-V's vertical ionisation energy, as is any that lies above that, and the others keep Hartree–Fock's energies, which are often too deep. The rates depend strongly on those levels, so they're rougher than the peak. It's the total over all the ions that a collision gives, but leaves out excitation followed by autoionisation. Orbitals of like energies are listed together. Atoms beyond Ne have that basis uncontracted, and SBKJC core potentials, after Huo and Kim (Chem. Phys. Lett. 319, 576). Ionisation from those cores is left out.", "on_G₀W₀'s_levels": "The same sum, on ωB97X-D3(BJ)'s orbitals in that basis, with their binding energies from PySCF's G₀W₀ (density-fitted, by analytic continuation), and with no level moved. Each estimates a band of the photoelectron spectrum, without spin–orbit coupling, though beyond about 20 eV a real band often breaks up into satellites. Levels that DFT puts deeper than 40 eV only keep DFT's energies, and are marked so. A level's make-up is Löwdin's, in the free atoms' orbitals.", "dipole_and_polarisability": "ωB97M-V without its VV10 term, in PySCF, with all electrons in x2c-TZVPPall and diffuse functions. The polarisability is the electronic part alone, from the dipole in small static fields."}, "checks_against_measurements": ["On 1 measured peak cross section of a transition metal's compound, BEB on Hartree–Fock's levels is off by 0.30 Å² (2.0%), but that is too few to judge. BEB on G₀W₀'s levels is off by 9.7%.", "The rates, and the cross sections away from the peak, aren't checked.", "On 23 measured first photoelectron bands of transition metals' compounds (mostly closed shells), G₀W₀ is off by a mean of 0.25 eV (2.6%) and at most 0.7 eV, which passes the limit of 5% that was set beforehand. Their deeper levels aren't checked.", "On 16 measured polarisabilities (of hydrides, halides, three metallocenes and OsO4), ωB97M-V is off by a mean of 0.31 Å³ (3.6%), which passes the limit of 6% that was set beforehand, as do its trends. It had no case like this one, so this counts as unchecked."], "vertical_ionisation_energy_eV": {"ωB97M-V": 9.43, "PBE0-D3(BJ)": 9.22, "r²SCAN-D4": 8.95, "B2GP-PLYP-D3(BJ)": 9.19, "CCSD(T)": 9.33}, "Hartree–Fock_orbitals_[binding_eV,kinetic_eV,electrons]": [[11.5, 65.9, 2, "moved to the ionisation energy"], [12.5, 78.0, 4], [13.5, 61.7, 2], [14.8, 63.7, 4], [15.2, 63.5, 2], [15.9, 60.4, 4], [19.2, 55.4, 6], [36.0, 74.6, 6], [67.3, 65.4, 6], [105.0, 43.6, 2], [560.1, 794.5, 6]], "BEB_cross_section_Å²": {"10 eV": 0.0509, "12 eV": 0.243, "15 eV": 0.804, "20 eV": 2.56, "30 eV": 5.61, "50 eV": 8.53, "70 eV": 9.55, "100 eV": 9.85, "200 eV": 8.58, "500 eV": 5.44, "1000 eV": 3.4}, "its_peak": {"eV": 96, "Å²": 9.86}, "BEB_rate_coefficient_for_Maxwellian_electrons_m³_per_s": {"kT = 2 eV": {"value": 1.5e-16, "with_the_methods'_highest_and_lowest_ionisation_energies": [1.5e-16, 1.9e-16]}, "kT = 3 eV": {"value": 1.3e-15, "with_the_methods'_highest_and_lowest_ionisation_energies": [1.3e-15, 1.5e-15]}, "kT = 5 eV": {"value": 9.4e-15, "with_the_methods'_highest_and_lowest_ionisation_energies": [9.4e-15, 1e-14]}, "kT = 10 eV": {"value": 5.5e-14, "with_the_methods'_highest_and_lowest_ionisation_energies": [5.5e-14, 5.7e-14]}}, "on_G₀W₀'s_levels": {"G₀W₀_levels_[binding_eV,kinetic_eV,electrons,make-up]": [[9.3, 64.3, 2, "73% Rh 4d"], [9.8, 80.7, 4, "71% Rh 4d, 24% O 2p"], [11.8, 63.9, 2, "100% O 2p"], [12.7, 61.1, 4, "82% O 2p"], [13.2, 63.4, 2, "85% O 2p"], [14.2, 62.3, 4, "66% O 2p, 28% Rh 4d"], [17.2, 56.8, 6, "65% O 2p"], [30.8, 75.6, 6, "76% O 2s"], [57.1, 65.6, 2, "100% Rh 4p", "DFT's"], [59.1, 65.3, 4, "98% Rh 4p", "DFT's"], [91.9, 44.0, 2, "98% Rh 4s", "DFT's"], [523.9, 793.9, 6, "100% O 1s", "DFT's"]], "BEB_cross_section_Å²": {"10 eV": 0.106, "12 eV": 0.626, "15 eV": 1.89, "20 eV": 4.35, "30 eV": 7.88, "50 eV": 11.1, "70 eV": 12.1, "100 eV": 12.3, "200 eV": 10.4, "500 eV": 6.5, "1000 eV": 4.03}, "its_peak": {"eV": 88, "Å²": 12.3}, "BEB_rate_coefficient_for_Maxwellian_electrons_m³_per_s": {"kT = 2 eV": 3.4e-16, "kT = 3 eV": 2.6e-15, "kT = 5 eV": 1.6e-14, "kT = 10 eV": 8.2e-14}, "agreement": "Its first level, at 9.26 eV, is 2% below ωB97M-V's vertical ionisation energy without its spin–orbit shift. Its peak is 25% above that on Hartree–Fock's levels, and its rate at kT = 3 eV is 97% above theirs."}, "in_ωB97M-V": {"dipole_moment_D": 3.61, "mean_polarisability_Å³": 7.78}, "atoms_in_ωB97X-D3(BJ)_Å": "Rh 0.000 0.000 0.000; O -0.203 -1.625 -0.800; H 0.629 -1.956 -1.165; O 0.594 0.086 1.721; H 1.558 0.039 1.775; O -0.040 1.514 -1.014; H 0.819 1.706 -1.414", "run_times": ["ωB97X-D3(BJ) relaxations of a neutral species, with its vibrations, and its single points in four functionals and with spin–orbit coupling, and its ions at that structure, its Hartree–Fock orbitals and its dipole in small fields, in PySCF (7 atoms): 1,519 s on 4 vCPUs (AMD EPYC).", "a repeat of a neutral's Hartree–Fock orbitals, in PySCF (7 atoms): 10 s on 16 vCPUs (AMD EPYC).", "ωB97X-D3(BJ) single points of a neutral and its cation, with the neutral's Hartree–Fock orbitals and G0W0 levels, in PySCF (7 atoms): 42 s on 4 vCPUs (AMD EPYC)."]}